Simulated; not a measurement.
{"formula": "CdGeP2", "space_group": "I-42d", "property": "the electronic and static permittivities, Born charges and optical vibrations at Γ", "method": {"name": "the dielectric response, starting from the crystal as relaxed in RPBE", "program": "our DFT code", "run_in": "RPBE", "as_run": ["Our DFT code calculated the response to a field and the vibrations at Γ by perturbation theory in RPBE, for the relaxed crystal. The k-mesh may be coarse for the vibrations. It wasn't refined further, since a small error in their forces would change the static permittivity by under 4%."], "by_quantity": ["birefringence: RPBE, of the electrons alone, at long wavelengths; in size", "refractive index: RPBE, of the electrons alone, at long wavelengths"], "in_general": "Perturbation theory gives the electronic permittivity and, except in most magnets, the Born charges. Where it can't take the ground state's functional, another stands in. Harmonic vibrations give the ions' part. Against measurements, r²SCAN's electronic permittivity was typically 5% off (HSE06's 2%), at worst 31% high or 66% low, and the top frequency 3%. Across 120 crystals, r²SCAN's static permittivity was typically 4% off below 20, and 21% above. Our DFT code gives the electrons' response and force constants. A repeat uses VASP. Our own scripts take slopes where runs give only forces or Berry phases, impose symmetry and sum rules, find the modes, and apply Gonze and Lee's formulas.", "caveats": ["In our tests r²SCAN's ε∞ was 7% above measurement in GaAs, but 29% in Cu₂O, whose band edge has d states."]}, "notes": ["Our DFT code calculated the response to a field and the vibrations at Γ by perturbation theory in RPBE, for the relaxed crystal. The k-mesh may be coarse for the vibrations. It wasn't refined further, since a small error in their forces would change the static permittivity by under 4%."], "caution": "Some of these results are doubtful; see the notes after them.", "structure": {"cell": {"a": 5.867, "c": 11.064}, "sites": [["Cd", "4a", 0, 0, 0], ["Ge", "4b", 0, 0, 0.5], ["P", "8d", 0.283, 0.25, 0.125]], "relaxed_in": "RPBE", "starting_structure": "a measured one from the Crystallography Open Database"}, "values": {"electronic_permittivity": 12.88, "static_permittivity": 15.8, "refractive_index": 3.589, "birefringence": 0.085, "lowest_optical_vibration_at_Γ_in_cm⁻¹": 62, "highest_vibration_at_Γ_without_the_longitudinal_shift_in_cm⁻¹": 351, "highest_vibration_at_Γ_with_the_longitudinal_shift_in_cm⁻¹": 360}, "notes_on_the_results": {"notes": ["Electronic permittivity ε∞, with the ions held: 12.68 in the plane of a and b and 13.29 along c, with a mean of 12.88. Well below the gap and above the vibrations, the mean gives a refractive index of 3.589, and the birefringence is 0.085, with the higher index for a field along c. In RPBE, whose gaps are usually too narrow, the least direct gap is only 0.56 eV, so the index and the figures that follow from it may be too large. In our tests r²SCAN's ε∞ was 7% above measurement in GaAs, but 29% in Cu₂O, whose band edge has d states.", "Born charges in e, as means over directions: Cd +2.17 (principal values +1.86, +2.32 and +2.32), Ge +2.30, P −2.23.", "Static permittivity, with the ions free and the cell held: 15.8 in the plane of a and b and 15.9 along c, with a mean of 15.8. Of the 2.93 that the ions add to the mean, 0.75 comes from the vibration at 319 cm⁻¹ (kinetic energy 70% P and 29% Ge), 0.64 from that at 268 cm⁻¹ (82% P) and 0.43 from that at 339 cm⁻¹ (77% P and 23% Ge). The lowest vibration that adds 0.1 or more is at 111 cm⁻¹ (51% Ge, 33% Cd and 15% P), and adds 0.26. The polar vibrations' mean frequency, weighted by what each adds and taken over inverse squares, is 225 cm⁻¹. That leaves out those under 111 cm⁻¹, which together add only 0.09.", "Optical vibrations at Γ, without the longitudinal shift, in cm⁻¹: 62* (×2), 79, 82*, 111* (×2), 167* (×2), 208, 262* (×2), 268*, 274, 288, 317, 319* (×2), 335, 339* (×2), 351*. Those marked * are infrared-active. The lowest one's kinetic energy is 81% Cd and 13% P, and the highest one's 81% P and 19% Ge. With the field that a long polar wave brings, the highest frequency in any direction is 360 cm⁻¹."], "on_the_method": {"caveats": ["In RPBE, whose gaps are usually too narrow, the least direct gap is only 0.56 eV, so the index and the figures that follow from it may be too large."]}}, "run_times": {"this_calculation": ["Our DFT code, RPBE DFPT Γ-point phonons, permittivity and Born charges with their ground state (8 atoms, 200 k-points, 6,240-point non-uniform k-mesh for the field's response in a reduced basis): 9.5 min on 32 vCPUs (AMD EPYC)."]}}